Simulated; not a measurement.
{"formula": "AgAuTe4", "space_group": "P2/c", "property": "relaxed structure and ground state", "method": {"name": "r²SCAN", "program": "VASP 6.6.1", "in_general": "The crystal is relaxed with density functional theory in VASP, a plane-wave PAW code, using r²SCAN, a meta-GGA functional, with spin. DFT starts from a learned potential's guess (PET-MAD or PET-OMat) where that lies near the starting structure, and from the starting structure too where the guess goes far. A few collinear magnetic orders are tried wherever a moment survives, and the relaxation keeps the starting symmetry unless such an order lowers it. All this is at 0 K, for perfectly ordered crystals, without zero-point energy, spin–orbit coupling, a Hubbard U or long-range dispersion forces. VASP gives the energies, forces and stresses, and our own optimiser moves the atoms and the cell, with the stress corrected for the finite cutoff."}, "structure": {"cell": {"a": 9.005, "b": 4.605, "c": 10.259, "beta": 123.94}, "sites": [["Ag", "2e", 0, 0.0197, 0.25], ["Au", "2b", 0.5, 0.5, 0], ["Te", "4g", 0.2063, 0.4608, 0.2067], ["Te", "4g", 0.3057, 0.1091, 0.043]], "relaxed_in": "r²SCAN", "starting_structure": "a measured one from the Crystallography Open Database", "before_relaxation": {"space_group": "P2/c", "cell": {"a": 8.864, "b": 4.478, "c": 10.178, "beta": 124.44}, "sites": [["Ag", "2e", 0, 0.0182, 0.25], ["Au", "2b", 0.5, 0.5, 0], ["Te", "4g", 0.2014, 0.4722, 0.2011], ["Te", "4g", 0.3089, 0.0955, 0.0455]]}}, "values": {"volume_Å3_per_atom": 29.42, "density_g_per_cm3": 7.67, "formation_energy_eV_per_atom": -0.092, "cohesive_energy_eV_per_atom": 2.64, "band_gap_eV": 0.0, "magnetic_order": "none"}, "measured": ["Measured at an unlisted temperature: a = 8.864 Å, b = 4.478 Å, c = 10.178 Å and β = 124.44° (TMPM. Tschermaks Mineralogische und Petrographische Mitteilungen 33, 203, 1984; COD 1509207). The relaxed volume is 5.9% larger. In the measured cell, the relaxed fractional coordinates put every atom within 0.07 Å of its measured place."], "notes_on_the_results": {"notes": ["Relaxed AgAuTe₄: space group P2/c, 12 atoms in the primitive cell, 29.42 Å³ per atom, 7.67 g/cm³", "Neighbours: Ag has 6 Te (2 at 2.78, 2 at 2.95 and 2 at 3.35 Å) [AgTe₆ octahedron, uneven bonds, angles 72 to 108°]. Au has 6 Te (2 at 2.68, 2 at 2.71 and 2 at 3.46 Å) [AuTe₄ square, angles 85 to 95°]. Te1 has 1 Au at 2.68 Å, 1 Te at 2.81 Å and 2 Ag at 2.95 and 3.35 Å. Te2 has 2 Au at 2.71 and 3.46 Å, 1 Ag at 2.78 Å and 1 Te at 2.81 Å.", "Formation energy: −0.092 eV per atom, from fcc Ag (space group Fm-3m), fcc Au (space group Fm-3m) and trigonal Te (space group P3_121).", "Magnetism: no moments. No lower state came from starting with parallel spins.", "Band gap (r²SCAN): none, as the valence and conduction bands overlap, by at least 0.16 eV. The density of states at the Fermi level, averaged over about 0.1 eV, is 0.03 per eV per atom."]}, "run_times": {"this_calculation": ["VASP, r²SCAN single point, 2 runs (12 atoms, light settings): 3.6 min (16 k-points, spin-polarised) and 4.3 min (72 k-points) on 4 vCPUs (AMD EPYC).", "VASP, r²SCAN single point, 3 runs (12 atoms): from 2.5 min (144 k-points) to 3.6 min (72 k-points, spin-polarised, light settings) on 16 vCPUs, summing to 9.0 min.", "The learned potential PET-OMat, finite-difference Hessian to precondition DFT's relaxation (12 atoms): 11 s on 4 vCPUs (AMD EPYC).", "VASP, r²SCAN relaxation (12 atoms, 32 k-points, 4 steps): 5.2 min on 16 vCPUs (Intel Xeon).", "VASP, r²SCAN single point with band energies (12 atoms, 140 k-points, bands at 510 k-points): 24 min on 16 vCPUs (Intel Xeon).", "Together these used 11 vCPU-hours."]}}